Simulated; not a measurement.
{"formula": "CaCuSb", "space_group": "P6_3/mmc", "property": "point defect", "of": {"defect": "O on Sb's site"}, "method": {"name": "r²SCAN supercell at one k-point, searched from several starting structures in PBEsol, corrected for its size, and set against HSE06's band edges", "program": "VASP 6.6.1, with our DFT code for the band edges and the permittivity, and pydefect 0.10.1 for the correction", "known_error": "Twenty donors' levels were 0.15 eV from measured ones on average, but the seven deeper than 0.1 eV were 0.4 off and the worst 1.4; formation energies were 0.5 eV off for Schottky and Frenkel pairs, nearly all in halides, and a like calculation of neutral oxygen vacancies was 0.8 eV off; those tests had no host whose gap r²SCAN closes."}, "notes": ["Charges from +1 to −3 were calculated, in a supercell of 48 atoms whose images lie 11.3 Å apart. There, at one mean-value k-point, away from Γ, VASP relaxed 19 defect structures with PBEsol, and then, with r²SCAN, the best at each charge that the defect held. A relaxation stops, often at its first step in the second functional, once it is predicted to gain under 4 meV more in the first or 8 meV in the second, and that gain is counted. One that runs out of steps may have up to 50 meV left. The size correction (after Kumagai and Oba) uses a static permittivity of 18 to 24 by axis, from our DFT code's perturbation theory with r²SCAN. That functional gives this crystal next to no gap, so the permittivity is a rough one, from a coarse k-mesh that avoids the points of high symmetry, and with the response to a field in HSE06.", "O₂ is taken as no richer than at 1000 K and 1 bar, and all else is at 0 K."], "caution": "Some of these results are doubtful; see the notes after them.", "structure": {"cell": {"a": 4.432, "c": 8.241}, "sites": [["Ca", "2a", 0, 0, 0], ["Cu", "2c", "1/3", "2/3", 0.25], ["Sb", "2d", "1/3", "2/3", 0.75]], "relaxed_in": "r²SCAN", "starting_structure": "a measured one from the Crystallography Open Database"}, "values": {"host_band_gap_eV": 0.29, "stable_charges": [0, -1, -2, -3], "transition_levels": [{"charges": "0/-1", "above_valence_band_eV": 0.01, "below_conduction_band_eV": 0.29, "kind": "shallow acceptor"}, {"charges": "-1/-2", "above_valence_band_eV": 0.02, "below_conduction_band_eV": 0.27, "kind": "shallow acceptor"}, {"charges": "-2/-3", "above_valence_band_eV": 0.05, "below_conduction_band_eV": 0.24, "kind": "shallow acceptor"}], "formation_energy_with_fermi_level_at_valence_band_top_eV": {"0": 2.84, "-1": 2.85, "-2": 2.87, "-3": 2.93}, "formation_energy_with_fermi_level_in_mid_gap_eV": 2.49, "growth_for_these_energies": {"favours_the_defect": "most", "chemical_potentials_from_elements_at_0_K_eV": {"O": -4.6, "Sb": -0.53}, "in_equilibrium_with": ["elemental Cu", "solid CaO from the Materials Project"]}}, "ground_state": {"method": "r²SCAN", "program": "our DFT code", "energy_above_hull_meV_per_atom": 0, "magnetic_order": "none"}, "notes_on_the_results": {"notes": ["Aligned by the mean electrostatic potential, HSE06's valence-band top lies 0.22 eV below r²SCAN's, and its conduction-band bottom 0.09 eV above r²SCAN's, whose bands overlap by 0.01 eV with the supercell's settings. Since its bands meet or nearly do, r²SCAN's edges needn't be the same states as HSE06's, so whatever rests on them is rough. Spin–orbit coupling is left out, and may narrow that gap by up to a few tenths of an eV. Unless it is said below, a deep level stays put while those edges move, so its depth changes by that edge's shift.", "The level (0/−1) is shallow: no deeper state of its hole was found by a search that began in PBEsol, and a hydrogen-like model with a calculated band mass of 0.17 free-electron masses binds it by under 0.01 eV. The level (−1/−2) is shallow: no deeper state of its hole was found by a search that began in PBEsol, and a hydrogen-like model with a calculated band mass of 0.17 free-electron masses binds it by roughly 0.024 eV. The level (−2/−3) is shallow: no deeper state of its hole was found by a search that began in PBEsol, and a hydrogen-like model with a calculated band mass of 0.17 free-electron masses binds it by roughly 0.054 eV.", "At a charge of −3, it has 2 Cu at 2.12 to 2.19 Å and 3 Ca at 2.18 to 2.26 Å, where Sb had 3 Cu at 2.56 Å and 6 Ca at 3.29 Å (of which 3 Ca are now 4.63 Å away and 2 Cu are now 3.30 Å away), and lies 1.9 Å off the site, and one Cu atom has moved 2.7 Å towards the defect's site.", "With the Fermi level at the valence-band top, the formation energy is 4.94 eV at a charge of +1. By these runs that charge is never stable, and in a larger cell the defect may not keep it.", "With so narrow a gap in r²SCAN the bands are far from parabolic, so the band mass is rough, and so is a shallow level's depth. Only the nearest neighbours are listed, so longer bonds may be left out.", "The remaining notes are on the crystal's structure and ground state.", "The ground state's bands, in r²SCAN, touch or overlap only slightly, and that functional can close a real gap.", "Spin–orbit coupling takes the ground state's density of states at the Fermi level from 0.02 to 0.06 per eV per atom."]}, "run_times": {"this_property": ["Our DFT code, r²SCAN single point (6 atoms, 75 k-points): 5 s on 4 vCPUs (AMD EPYC).", "Our DFT code, HSE06 single point with band energies (6 atoms, 144 k-points, bands at 1 k-point): 30 s on 16 vCPUs (AMD EPYC).", "Our DFT code, r²SCAN single point with band energies (6 atoms, 196 k-points, bands at 4 k-points): 7 s on 4 vCPUs (AMD EPYC).", "Our DFT code, r²SCAN DFPT permittivity and Born charges with their ground state, stopped by an error (6 atoms, 75 k-points): 73 s on 16 vCPUs (AMD EPYC).", "Our DFT code, HSE06 DFPT permittivity and Born charges with their ground state (6 atoms, 75 k-points): 12 min on 16 vCPUs (AMD EPYC).", "Our DFT code, r²SCAN DFPT Γ-point phonons with their ground state (6 atoms, 75 k-points): 8.6 min on 4 vCPUs (AMD EPYC).", "pydefect, finite-size charge corrections, 19 runs: 2 to 4 s each on 4 vCPUs, summing to 47 s.", "Its runs, timed or not, include those on the perfect crystal, and any on an element, but not those behind its hull of competing phases."]}}